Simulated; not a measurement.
{"formula": "PuHfO3", "space_group": "Pnma", "property": "orbital make-up of the electronic states", "method": {"name": "r²SCAN+U (U = 1 eV on Pu), with Löwdin's projections of the states", "program": "dft", "known_error": "We haven't tested it with a U on an f shell, and without a U another choice of orbitals often changes a share by 10 to 60% of itself, and typically moves a centre by 0.1 eV, or by 0.3 for an early metal's d and 0.7 for a metal's p."}, "notes": ["The DFT code projects the states on free atoms' orbitals, made orthogonal by Löwdin's method, and our own script averages over energy, so counts and shares are approximate.", "A shell's centre is the mean energy of the middle 80% of its filled states, over all its element's atoms, and its marks are the means around their 10% and 90% points. Its count includes its share of the bonds, so a formally empty shell has one too.", "What a shell has below the lowest energy that is counted, as in the 2s bands of N, O and F, is left out, so its count can be short.", "Energies are from the valence-band top, and states are counted down to −12 eV. A shell may have gaps between its marks, so its centre is a mean and needn't be a level. Weight in a distant band can pull a mark far out, and the centre too.", "The U lowers the filled states of the shell that it acts on and raises the empty ones, so these figures depend on its size.", "In reality the 5f states of Pu are much changed by spin–orbit coupling and by correlation, which are left out, so their figures are only a rough guide.", "The shares of the highest filled and the lowest empty state are means over any states that are degenerate with them. Those within 0.3 eV can differ, since a flatter band nearby can outweigh that state.", "The rest of the states lies in shells that aren't named, such as most elements' outer s, or in no orbital, as between the atoms. Most metals' empty p shells aren't projected on, so their neighbours' counts and shares take in part of that weight.", "The d shell of Pu is wide enough to take in part of the neighbours' states, so its weight in the filled states can be too high.", "These states are calculated without spin–orbit coupling, which would split Hf 5d, and could mix or swap the make-up of the band edges.", "The remaining notes are on the crystal's structure and ground state.", "The ground state's two gaps alone don't show whether spin–orbit coupling has inverted the bands.", "With spin–orbit coupling a gap in r²SCAN+U is usually too narrow, unless the bands are inverted, so it needn't be nearer the real one than the gap without.", "r²SCAN+U can choose the wrong magnetic order, or give one to a crystal that really has none."], "caution": "The crystal's structure or ground state is in some doubt; see the notes after the results.", "structure": {"cell": {"a": 5.815, "b": 8.187, "c": 5.709}, "sites": [["Pu", "4c", 0.045, 0.25, 0.4921], ["Hf", "4a", 0, 0, 0], ["O", "4c", 0.4838, 0.25, 0.5752], ["O", "8d", 0.2042, 0.5393, 0.703]], "relaxed_in": "r²SCAN+U (U = 1 eV on Pu)", "starting_structure": "a calculated one from the Open Quantum Materials Database"}, "values": {"filled_shells": {"Pu 6d": {"electrons_per_atom": 1.0, "centre_eV": -6.37, "lower_mark_eV": -8.0, "upper_mark_eV": -2.4}, "Pu 5f": {"electrons_per_atom": 5.8, "centre_eV": -0.53, "lower_mark_eV": -1.5, "upper_mark_eV": -0.1}, "Hf 5d": {"electrons_per_atom": 1.8, "centre_eV": -6.98, "lower_mark_eV": -8.1, "upper_mark_eV": -3.0}, "O 2p": {"electrons_per_atom": 4.8, "centre_eV": -6.21, "lower_mark_eV": -7.9, "upper_mark_eV": -4.9}}, "shares_within_0.3_eV_of_the_valence_band_top_percent": {"Pu 5f": 91, "Hf 5d": 4, "Pu 6d": 3, "O 2p": 2, "the rest": 1}, "shares_within_0.3_eV_of_the_conduction_band_bottom_percent": {"Hf 5d": 61, "Pu 5f": 22, "Pu 6d": 10, "O 2p": 5, "the rest": 2}, "shares_of_the_highest_filled_state_percent": {"Pu 5f": 91, "Pu 6d": 4, "O 2p": 3, "Hf 5d": 2, "the rest": 1}, "shares_of_the_lowest_empty_state_percent": {"Hf 5d": 56, "Pu 5f": 31, "Pu 6d": 11, "O 2p": 2, "the rest": 1}}, "ground_state": {"method": "r²SCAN+U", "program": "dft", "energy_above_hull_meV_per_atom": 105, "magnetic_order": "antiferromagnetic"}, "notes_on_the_results": {"notes": ["The remaining notes are on the crystal's structure and ground state.", "The lowest calculated mixture of competing phases rests on the fitted energy of Pu, with which that metal's compounds can be off by 1 eV for each of its atoms. Alloys and other metal-rich compounds of Pu are left out in r²SCAN+U, and one of them might lower the mixture.", "The ground state's moments on plutonium are the spins alone, without the orbital moments that spin–orbit coupling brings. The real moments on plutonium, and their order, may be quite different, or they may vanish.", "The electrons with a U may settle in several states, and this is the lowest that a search found in this cell."]}, "run_times": {"this_property": ["r²SCAN+U single point with density of states (20 atoms, 100 k-points, 700-point k-mesh for the density of states, spin-polarised): 5.0 min on 16 vCPUs (Intel Xeon)."]}}